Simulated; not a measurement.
{"fragment": "SiHF", "formula": "SiHF", "face": "tetragonal WSi₂(112)", "about": "Part of a network of reactions for the thermal atomic layer deposition of WSi2 on itself. The slab was cut from the crystal at rev-vdW-DF2's lattice (a = 3.226, c = 7.858 Å), and is 8.4 Å thick, with its lowest 57% of atoms held and Si outermost. In rev-vdW-DF2 it had the lowest surface energy of 19 endings of 9 low-index faces that aren't polar, each in its smallest cell, at chemical potentials midway between those of the film's equilibria with its two neighbouring solids. In rev-vdW-DF2's tests of this slab with Cl, CO and an adatom, a finer k-mesh than the energies' moved an energy of adsorption by up to 0.005 eV (0.3%), a wider cell (where the site was the same) by 0.04 eV (2.4%), and more held layers by 0.09 eV (5.5%), where the percentages are of those energies' mean size. Its outer atoms shift off their symmetric places, in patterns that lie within 0.02 eV a cell of one another. The film is taken to be this form of the crystal, though it may grow in another, or be amorphous.", "method": "Plane-wave PAW DFT. rev-vdW-DF2 made the structures and vibrations, from starts that learned potentials proposed, and r²SCAN+rVV10, optB88-vdW and RPBE are single points on those structures. optB88-vdW is close kin to rev-vdW-DF2, so their agreement shows little, and RPBE has no dispersion, so it binds large fragments too weakly. A star marks what is adsorbed. Each fragment is alone in its cell on a clean face, where a film that grows is crowded and rough. Energies are electronic, with no zero-point energy unless they say so. The slab is W24Si60, with its lowest 48 atoms held, in a cell of 1.24 nm² by 25 Å, with a dipole correction. Its k-mesh is 2×2 shifted for structures and 3×3 for energies, which are extrapolated from a Gaussian smearing of 0.2 eV. Each energy had a search for lower electronic states. rev-vdW-DF2's also tested for a magnet, and the other methods have spin only where it found one. Free molecules and solids were relaxed in rev-vdW-DF2 too, in cells and meshes of their own, and each method has one cutoff for them and the slab. Atoms count as bonded within 1.22 times the sum of their covalent radii plus 0.1 Å, and hollows of different stacking aren't told apart. Wavenumbers are with the slab held still, so by the reduced mass the stretch of a bond to one of its atoms is too low, by up to about half where that atom is much the lighter.", "search": "The learned potential PET-MAD relaxed 40 starts, which were made by docking it at random sites. It then tried 16 changes to the lowest. Another learned potential relaxed 96 more starts. DFT relaxed 5 of the proposed structures.", "known_errors": ["Against 9 binding energies of H, O and small molecules on Ru, Rh and Ir, derived from measurements, the mean absolute error was 0.33 eV (29% of the mean size) in rev-vdW-DF2, 0.49 (43%) in r²SCAN+rVV10, 0.33 (29%) in optB88-vdW and 0.29 (25%) in RPBE. In rev-vdW-DF2, all of them were too strong. RPBE's error is mostly that of NH₃ and two alkanes, which it binds too weakly or not at all. In rev-vdW-DF2, 7 differences between them of over 0.2 eV (0.61 on average) were 25% off, and 100% had the right sign. So rev-vdW-DF2 missed our pass mark (0.2 eV and 25%, with differences under 50% off and 85% right in sign). Trends between faces are barely tested. No measured case had a halogen, a precursor or a large ligand, or was on Mo or a compound.", "A random 75 early fragments were searched again, about three times as hard and from another seed. In rev-vdW-DF2 that found a state over 0.1 eV lower (3% of a mean formation energy) in 6 of them, by at most 0.8 eV. The larger ones among them had had about 50 to 65 starts on PET-MAD, where later ones have 112."], "first_starts_that_became_something_else_on_PET-MAD": {"SiH* + F*": 4, "SiF* + H*": 1, "F* + H* + Si*": 1}, "formation_energy_eV": {"reaction": "HF(g) + SiH4(g) → SiHF* + 2 H2(g)", "rev-vdW-DF2": -1.74, "r²SCAN+rVV10": -1.88, "optB88-vdW": -1.74, "RPBE": -1.22, "range": "0.66 eV, 40% of their mean size (0.14 eV without RPBE)", "signs": "agree"}, "in_rev-vdW-DF2": {"bonded": "Si to 1 Si and 1 W", "bonds_to_the_slab_Å": {"Si2–Si(s)": [2.29], "Si2–W(s)": [2.55]}, "own_bonds_Å": {"F1–Si2": 1.63, "Si2–H3": 1.5}, "bader_charge_e": 0.08, "bader_charges_e": {"F1": -0.87, "Si2": 1.58, "H3": -0.63}, "work_function_eV": {"clean": 4.63, "with_it": 4.8}, "d_band_centre_of_the_bonded_atoms_when_clean_eV": -0.31, "largest_move_of_a_slab_atom_Å": 0.58, "wavenumbers_cm-1": "50 118 181 243 327 522 781 802 2119", "poses_and_their_eV_above_it_on_the_structures_mesh": [["Si to 1 Si and 1 W", 0.0], ["Si to 2 Si and 1 W", 0.06], ["Si to 2 Si", 0.06], ["Si to 2 Si", 0.19]], "structure_Å": "F1 0.00 0.00 2.23; Si2 -1.04 0.89 1.34; H3 -1.57 1.91 2.30; W(s) -0.67 1.23 -1.16; Si(s) -2.58 -0.29 0.13"}, "doubts": ["Some of these results are doubtful; see the notes after them."], "notes_on_the_results": {"doubts": ["It moves distant atoms of the slab by up to 0.45 Å, so its energy may include a change of the face itself."]}, "run_times": ["a search for a fragment's poses with the learned potential PET-MAD (87 atoms): 179 s on 16 vCPUs (AMD EPYC).", "relaxations with a learned potential, and not DFT (87 atoms): 18 s on one shared H100.", "rev-vdW-DF2 relaxation of a slab, 6 runs (84 to 87 atoms): 26 to 130 s each on 16 vCPUs (AMD EPYC).", "rev-vdW-DF2 single point on a slab, with a search for lower electronic states, 3 runs (84 to 87 atoms): 16 to 263 s each on 16 vCPUs (AMD EPYC).", "r²SCAN+rVV10 single point on a slab, with a search for lower electronic states, 2 runs (84 to 87 atoms): 82 to 154 s each on 16 vCPUs (AMD EPYC).", "optB88-vdW single point on a slab, with a search for lower electronic states, 2 runs (84 to 87 atoms): 29 to 45 s each on 16 vCPUs (AMD EPYC).", "RPBE single point on a slab, with a search for lower electronic states, 2 runs (84 to 87 atoms): 19 to 38 s each on 16 vCPUs (AMD EPYC).", "rev-vdW-DF2 force constants of an adsorbate by finite differences in the DFT code (87 atoms): 257 s on 16 vCPUs (AMD EPYC)."]}